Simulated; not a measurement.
{"formula": "EuGaGe", "space_group": "P6_3/mmc", "property": "Bader charges", "method": {"name": "r²SCAN, with Bader's analysis of the density", "program": "our DFT code", "known_error": "In our tests on over 100 crystals, our DFT code's and VASP's mean charges of an element differed by 0.01 e in the median, and by about 0.3 e at most, in perchlorates, where our DFT code's match a calculation with all the electrons."}, "notes": ["A Bader charge is not an oxidation state: in a salt it's usually smaller, and in an alloy it also counts how the atoms share the space.", "Our own script averages the atoms' charges, and gives any maximum of the density on a bond between two like atoms of a non-metal or metalloid to those atoms.", "Electrons between the atoms, as in an electride, count as an atom's unless the density has a maximum there.", "The remaining notes are on the crystal's structure and ground state.", "r²SCAN puts Eu's filled 4f levels too high, which narrows the gap of a compound of divalent Eu or closes it, and its volume can be 5% too small.", "r²SCAN can choose the wrong magnetic order in a metal."], "caution": "The crystal's structure or ground state is in some doubt; see the notes after the results.", "values": {"mean_charges_e": {"Eu": 1.29, "Ga": -0.29, "Ge": -1.0}, "mean_basin_volumes_Å3": {"Eu": 20.9, "Ga": 21.1, "Ge": 27.3}}, "structure": {"cell": {"a": 4.211, "c": 18.086}, "sites": [["Eu", "2a", 0, 0, 0], ["Eu", "2b", 0, 0, 0.25], ["Ga", "4f", "1/3", "2/3", 0.1451], ["Ge", "4f", "1/3", "2/3", 0.611]], "relaxed_in": "r²SCAN", "starting_structure": "a measured one from the Crystallography Open Database"}, "ground_state": {"method": "r²SCAN", "program": "our DFT code", "energy_above_hull_meV_per_atom": 0, "magnetic_order": "antiferromagnetic"}, "notes_on_the_results": {"notes": ["The remaining notes are on the crystal's structure and ground state.", "Learned potentials relaxed some other structures of this formula and put them higher, and DFT didn't calculate them, so one may still be lower."]}, "run_times": {"this_property": ["Our DFT code, r²SCAN single point with Bader charges (24 atoms, 216 k-points, spin-polarised): 1.9 min on 16 vCPUs (AMD EPYC)."]}}